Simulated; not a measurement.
{"formula": "BaSnO3", "space_group": "Pm-3m", "property": "sound speeds, the Debye temperature, and rough estimates of the thermal conductivity", "method": {"name": "Christoffel's equation for sound, starting from the crystal as relaxed in LAK", "program": "VASP 6.6.1", "run_in": "LAK", "by_quantity": ["Debye temperature, longitudinal speed of sound, transverse speed of sound: LAK, from the elastic constants"], "in_general": "The elastic constants, from strained cells in the ground state's own method, give the speeds and the Debye temperature. Cahill's model gives the conductivity of a glass, and Slack's formula a rough one for the crystal, with no scattering calculated and the anharmonicity guessed from Poisson's ratio. In our test on 51 measured crystals, with r²SCAN's elastic constants, Slack's was typically off by a factor of 2.6, either way. The ground state's own program gives the stresses. Our own scripts fit the elastic constants to them, and apply the published formulas."}, "structure": {"cell": {"a": 4.171}, "sites": [["Ba", "1a", 0, 0, 0], ["Sn", "1b", 0.5, 0.5, 0.5], ["O", "3c", 0, 0.5, 0.5]], "relaxed_in": "LAK", "starting_structure": "a measured one from the Crystallography Open Database"}, "values": {"longitudinal_sound_speed_of_a_polycrystal_in_km/s": 6.53, "shear_sound_speed_of_a_polycrystal_in_km/s": 3.89, "Debye_mean_of_the_sound_speeds_in_km/s": 4.31, "highest_sound_speed_in_any_direction_in_km/s": 6.59, "lowest_sound_speed_in_any_direction_in_km/s": 3.77, "acoustic_impedance_of_a_polycrystal_in_MRayl": 45.4, "Debye_temperature_from_the_elastic_constants_in_K": 526, "least_lattice_thermal_conductivity_at_300_K_by_Cahill's_model_in_W/(m_K)": 1.12, "lattice_thermal_conductivity_at_300_K_by_Slack's_formula_in_W/(m_K)": 41.7}, "notes_on_the_results": {"notes": ["Sound, from the elastic constants by VASP's LAK: in a polycrystal 6.53 km/s lengthwise and 3.89 in shear, from a bulk modulus of 156 GPa, a shear modulus of 105 GPa and a density of 6.96 g/cm³. Its acoustic impedance is 45.4 MRayl.", "The three waves' speeds in km/s are 6.43, 3.97 and 3.97 along a. Over all directions they range from 3.77 to 6.59.", "Debye temperature: 526 K, from a mean speed of 4.31 km/s, which is over the single crystal's directions and weights the slowest waves most.", "Cahill's model gives 1.12 W/(m K) at 300 K for the conductivity that its lattice would have as a glass, which is roughly the least that it could have.", "Slack's formula gives 42 W/(m K) at 300 K, for 5 atoms in the primitive cell and a Grüneisen parameter of 1.38, which is only guessed from Poisson's ratio, 0.22. No scattering of phonons was calculated."]}, "run_times": {"this_calculation": ["The learned potential PET-OMat, finite-difference Hessian to precondition DFT's relaxation, 2 runs (5 atoms): 1 s each on 4 vCPUs (AMD EPYC).", "VASP, LAK relaxation in a fixed cell for the elastic constants, 2 runs (5 atoms, 256 k-points, 1 step): 63 to 74 s each on 4 vCPUs (AMD EPYC).", "Together these used 9.3 vCPU-minutes."]}}